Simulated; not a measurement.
{"material": "amorphous SiO₂/largely crystalline HfO₂ with an oxide layer of 50% Ga and 50% V", "family": "dipole layers between amorphous silica and largely crystalline hafnia", "design": {"dopant": "V", "codopant": "Ga", "share": 50}, "added_cations_1e14_per_cm2": {"Ga": 3.63, "V": 3.63}, "method": "Learned potentials made this structure. NEP89 quenched the two films, and PET-MAD relaxed them, and then, with every mass set to 25 u, melted the middle of the stack at 5000 K, held it at 3200 K for 4.5 ps, cooled it to 1400 K in 9 ps and then to 100 K, and relaxed it. r²SCAN at 500 eV (PAW, Γ point, dipole correction) then relaxed it for up to 12 steps, towards 0.12 eV/Å. Atoms tagged 0 stayed where the potentials put them, and those tagged 2 moved as one body. The undoped stacks' and crystalline oxides' values were calculated beforehand in the DFT code, with the same PAW files. A threshold shift is the vacuum step of a blank, which is the same stack with a layer of HfO₂, less this stack's.", "check_against_measurements": "This method missed its check: for six elements, differences between mean shifts were 0.32 V off, where 0.25 was allowed and predicting no change gives 0.44. That supports a large change's direction, and not its size. The other quantities are unchecked. No measured shift was compared for Ga. No measured shift was compared for V.", "limits": "There is no silicon channel, gate metal or fixed charge, and the layer was put at the interface by hand. The potentials have no explicit long-range electrostatics. PET-MAD's energies favour large dipoles more than r²SCAN's do, so it probably exaggerates differences between layers. The slab's free faces can set its gap. The melt's height is fixed by an assumed volume for each oxide, which the added thickness mostly repeats.", "note": "This is one small glass. Its step scatters from glass to glass by 0.6 to 1.2 V, depending on the layer, so only the mean of many is a prediction. A state's shares are as the DFT code divides it among the atoms, and another division would give other shares.", "zero_of_the_shifts": "The blank only adds HfO₂ to HfO₂, which should shift nothing, yet its vacuum step lies 0.26 ± 0.05 V from that of the stack with no layer, for an unknown cause. So the zero of these shifts is unsure by about that much, and those from the blank were mostly more negative than the measured ones. This layer's mean shift is negative from the blank and positive from the stack with no layer, so the calculation doesn't show which way it moves a threshold.", "threshold_shift_of_all_cells_V": {"mean": -0.063, "standard_error": 0.073, "cells": 124, "mean_from_the_stack_with_no_layer": 0.216}, "r2SCAN": {"vacuum_step_hafnia_less_silica_eV": -1.089, "slab_gap_eV": 2.946, "highest_filled_state_shares": {"O": 0.95, "Si": 0.0, "Hf": 0.05, "V": 0.0, "Ga": 0.0}, "lowest_empty_state_shares": {"O": 0.26, "Si": 0.02, "Hf": 0.01, "V": 0.7, "Ga": 0.02}, "threshold_shift_V": 0.123, "largest_force_left_eV_per_angstrom": 0.107, "dopants": {"Ga": {"effective_coordination_number": 3.86, "oxygen_bond_angstrom": 1.844, "share_of_its_oxygens_on_Si": 0.38, "share_of_its_oxygens_on_Hf": 0.31}, "V": {"effective_coordination_number": 3.77, "oxygen_bond_angstrom": 1.698, "share_of_its_oxygens_on_Si": 0.38, "share_of_its_oxygens_on_Hf": 0.25}}, "Si_O_Si_bridges": 39, "oxygens_on_one_Si": 17, "O_O_bonds": 0}, "HSE06_on_that_structure": {"vacuum_step_hafnia_less_silica_eV": -1.159, "slab_gap_eV": 4.184}, "structure_from_the_learned_potentials": {"cell_angstrom": [10.5, 10.5, 29.0], "elements": "O Si Si Si O O O Si O O O O O O O Si O O Si Si O O Si O O Si O O Si O Si O Si O Si O O O Si O O O O O Si Si O O O Si O O O O Si O O Si O O O O O Si O Si O Si Si Si O O O O Hf O O O Hf Hf O Hf O Hf Hf O O Hf O O O O Hf O O O O Hf Hf O O O Hf O O Hf O O O O Hf O Hf Hf O O Hf Hf Hf O O O O O O O O O Hf O O Hf Hf Hf Hf O O O O Hf O O O O V O V Ga O Ga O O O O O O V O O O O Ga Ga O O V O O", "tags": "000101011001010100111011011100010111100000010000100101010111101011000101121212111112222212121112122222221121222112121211212212111121221211222111111111111111111111111111", "positions_angstrom": [[7.743, 0.365, 5.514], [9.655, 6.299, 8.133], [7.18, 1.645, 6.389], [8.862, 5.53, 11.046], [1.966, 5.513, 5.716], [2.868, 4.14, 9.615], [10.245, 7.582, 7.348], [2.053, 9.419, 10.283], [4.648, 4.341, 11.552], [6.762, 8.245, 5.32], [7.498, 1.3, 7.967], [0.477, 9.196, 10.719], [8.402, 5.485, 7.482], [6.291, 0.489, 12.511], [0.429, 5.288, 8.054], [10.179, 10.12, 11.825], [3.124, 0.401, 6.74], [3.268, 7.054, 7.478], [2.986, 7.37, 12.297], [3.654, 5.156, 10.587], [6.857, 6.753, 14.086], [9.973, 4.476, 5.763], [5.86, 7.79, 13.417], [4.398, 7.201, 13.067], [5.882, 6.712, 7.307], [2.039, 3.858, 15.123], [6.423, 8.441, 12.049], [7.132, 10.068, 10.067], [1.796, 0.036, 7.61], [5.55, 1.588, 6.19], [4.544, 6.226, 8.065], [3.046, 8.5, 11.125], [3.195, 3.532, 8.157], [9.343, 6.395, 9.733], [10.399, 2.836, 11.737], [10.184, 1.141, 10.957], [1.668, 5.339, 14.61], [1.057, 1.199, 8.505], [6.973, 10.341, 8.516], [4.412, 6.795, 5.18], [4.245, 4.676, 7.683], [9.366, 8.758, 5.328], [4.045, 2.17, 8.266], [6.68, 2.666, 10.775], [7.913, 9.271, 5.909], [8.308, 4.665, 6.085], [7.144, 5.593, 5.281], [2.264, 9.379, 8.656], [2.663, 2.804, 14.132], [2.872, 6.86, 5.901], [5.365, 10.351, 8.158], [4.506, 6.25, 9.684], [7.734, 9.245, 7.557], [2.305, 0.499, 10.679], [6.051, 6.814, 5.695], [1.187, 2.927, 10.728], [7.751, 3.126, 6.059], [7.087, 9.872, 11.673], [10.004, 7.187, 14.917], [1.747, 0.606, 16.144], [3.048, 3.892, 16.426], [1.903, 3.441, 7.145], [9.291, 6.259, 12.403], [0.908, 4.65, 6.622], [2.631, 5.979, 11.542], [7.368, 0.57, 19.129], [0.64, 10.018, 6.639], [0.274, 8.526, 6.148], [4.538, 0.976, 7.308], [1.161, 1.466, 10.091], [1.712, 7.989, 5.51], [8.654, 9.758, 12.078], [5.586, 8.808, 17.849], [2.175, 5.768, 21.998], [10.159, 2.433, 19.687], [10.148, 2.272, 21.792], [5.588, 9.047, 14.536], [2.176, 9.268, 22.001], [4.753, 2.131, 19.637], [4.609, 5.777, 19.683], [3.204, 5.929, 18.203], [9.845, 5.786, 19.656], [0.567, 9.32, 18.165], [3.642, 9.267, 23.399], [6.306, 0.524, 22.297], [7.421, 2.275, 22.0], [4.893, 5.773, 21.815], [6.306, 7.522, 22.297], [6.032, 3.996, 20.077], [4.936, 0.521, 23.772], [0.694, 5.753, 18.137], [7.752, 4.024, 23.816], [9.841, 9.389, 19.698], [1.154, 2.363, 18.303], [0.851, 4.127, 20.146], [7.418, 9.273, 22.002], [3.443, 7.536, 20.01], [3.641, 2.266, 23.399], [8.898, 2.272, 23.38], [10.19, 7.522, 23.746], [7.75, 0.525, 23.814], [10.147, 5.771, 21.792], [3.64, 5.767, 23.397], [4.893, 9.272, 21.816], [0.758, 7.539, 20.114], [2.02, 0.44, 18.116], [2.493, 7.516, 23.815], [8.499, 2.115, 15.077], [2.494, 4.017, 23.815], [4.937, 7.518, 23.772], [1.062, 0.517, 22.28], [5.975, 5.802, 18.235], [1.957, 7.566, 18.434], [1.061, 4.017, 22.277], [3.116, 9.223, 18.149], [2.493, 0.517, 23.82], [7.247, 4.11, 18.36], [8.898, 5.771, 23.379], [2.051, 4.231, 18.34], [3.535, 0.532, 19.898], [10.192, 4.019, 23.748], [8.425, 5.785, 18.144], [10.189, 0.522, 23.747], [4.937, 4.021, 23.773], [6.005, 7.562, 20.143], [4.894, 2.274, 21.816], [6.095, 0.285, 20.147], [3.95, 1.721, 17.781], [4.507, 9.198, 19.673], [3.575, 3.847, 19.613], [2.176, 2.266, 22.001], [7.266, 7.464, 18.475], [1.061, 7.518, 22.277], [8.897, 9.271, 23.38], [1.658, 1.006, 14.214], [7.42, 5.772, 22.0], [8.792, 7.575, 19.834], [8.782, 3.964, 19.86], [7.751, 7.522, 23.814], [6.306, 4.023, 22.298], [10.146, 9.272, 21.792], [5.249, 1.776, 14.885], [7.931, 9.607, 18.647], [3.246, 0.102, 13.576], [9.399, 3.325, 15.844], [6.922, 0.137, 16.314], [1.174, 7.014, 14.84], [6.792, 2.822, 14.845], [6.186, 3.589, 16.485], [4.537, 2.679, 16.361], [7.596, 8.04, 16.461], [9.409, 3.963, 11.19], [0.647, 3.264, 15.775], [8.778, 4.765, 15.226], [7.253, 5.334, 10.95], [6.695, 1.943, 18.542], [6.371, 3.952, 11.643], [6.823, 3.752, 13.304], [8.774, 0.924, 19.851], [0.45, 10.268, 13.189], [0.748, 0.535, 20.099], [4.983, 0.33, 13.746], [8.594, 6.268, 14.074], [0.166, 2.489, 13.232], [9.02, 3.123, 17.507], [6.35, 9.152, 16.272], [1.85, 7.748, 13.388], [1.833, 7.57, 16.246]]}, "structure_after_r2SCAN": {"cell_angstrom": [10.5, 10.5, 29.0], "elements": "O Si Si Si O O O Si O O O O O O O Si O O Si Si O O Si O O Si O O Si O Si O Si O Si O O O Si O O O O O Si Si O O O Si O O O O Si O O Si O O O O O Si O Si O Si Si Si O O O O Hf O O O Hf Hf O Hf O Hf Hf O O Hf O O O O Hf O O O O Hf Hf O O O Hf O O Hf O O O O Hf O Hf Hf O O Hf Hf Hf O O O O O O O O O Hf O O Hf Hf Hf Hf O O O O Hf O O O O V O V Ga O Ga O O O O O O V O O O O Ga Ga O O V O O", "tags": "000101011001010100111011011100010111100000010000100101010111101011000101121212111112222212121112122222221121222112121211212212111121221211222111111111111111111111111111", "positions_angstrom": [[7.743, 0.365, 5.514], [9.655, 6.299, 8.133], [7.18, 1.645, 6.389], [8.853, 5.587, 11.024], [1.966, 5.513, 5.716], [2.874, 4.142, 9.614], [10.245, 7.582, 7.348], [2.072, 9.447, 10.278], [4.671, 4.331, 11.525], [6.762, 8.245, 5.32], [7.498, 1.3, 7.967], [0.508, 9.22, 10.744], [8.402, 5.485, 7.482], [6.359, 0.548, 12.451], [0.429, 5.288, 8.054], [10.195, 10.139, 11.84], [3.124, 0.401, 6.74], [3.268, 7.054, 7.478], [3.009, 7.406, 12.232], [3.672, 5.157, 10.577], [6.854, 6.814, 14.034], [9.973, 4.476, 5.763], [5.849, 7.845, 13.369], [4.39, 7.236, 13.05], [5.882, 6.712, 7.307], [2.114, 3.998, 14.955], [6.402, 8.484, 11.994], [7.192, 10.077, 10.052], [1.796, 0.036, 7.61], [5.55, 1.588, 6.19], [4.544, 6.226, 8.065], [3.109, 8.526, 11.06], [3.195, 3.532, 8.157], [9.356, 6.438, 9.719], [10.386, 2.894, 11.702], [10.178, 1.16, 10.964], [1.707, 5.475, 14.444], [1.057, 1.199, 8.505], [6.973, 10.341, 8.516], [4.412, 6.795, 5.18], [4.245, 4.676, 7.683], [9.366, 8.758, 5.328], [4.045, 2.17, 8.266], [6.717, 2.71, 10.643], [7.913, 9.271, 5.909], [8.308, 4.665, 6.085], [7.144, 5.593, 5.281], [2.264, 9.379, 8.656], [2.721, 2.924, 13.972], [2.872, 6.86, 5.901], [5.365, 10.351, 8.158], [4.524, 6.25, 9.68], [7.734, 9.245, 7.557], [2.304, 0.532, 10.67], [6.051, 6.814, 5.695], [1.15, 2.956, 10.671], [7.751, 3.126, 6.059], [7.125, 9.89, 11.65], [10.031, 7.309, 14.841], [1.856, 0.773, 16.023], [3.148, 4.082, 16.235], [1.903, 3.441, 7.145], [9.286, 6.332, 12.365], [0.908, 4.65, 6.622], [2.649, 5.998, 11.515], [7.474, 0.738, 18.948], [0.64, 10.018, 6.639], [0.274, 8.526, 6.148], [4.538, 0.976, 7.308], [1.142, 1.477, 10.084], [1.712, 7.989, 5.51], [8.678, 9.738, 12.086], [5.672, 8.971, 17.675], [2.274, 5.946, 21.811], [10.253, 2.61, 19.506], [10.248, 2.451, 21.604], [5.596, 9.136, 14.444], [2.275, 9.447, 21.814], [4.855, 2.306, 19.455], [4.715, 5.947, 19.495], [3.308, 6.095, 18.029], [9.949, 5.96, 19.467], [0.667, 9.487, 17.988], [3.741, 9.445, 23.211], [6.405, 0.702, 22.109], [7.521, 2.453, 21.812], [4.993, 5.951, 21.627], [6.405, 7.7, 22.11], [6.137, 4.178, 19.885], [5.036, 0.699, 23.584], [0.797, 5.923, 17.956], [7.851, 4.202, 23.628], [9.938, 9.557, 19.512], [1.249, 2.537, 18.138], [0.949, 4.306, 19.959], [7.518, 9.452, 21.814], [3.543, 7.704, 19.831], [3.741, 2.445, 23.211], [8.998, 2.45, 23.192], [10.29, 7.701, 23.559], [7.85, 0.703, 23.627], [10.246, 5.95, 21.604], [3.74, 5.945, 23.209], [4.993, 9.451, 21.628], [0.854, 7.719, 19.93], [2.12, 0.611, 17.999], [2.593, 7.695, 23.627], [8.598, 2.187, 14.93], [2.593, 4.196, 23.627], [5.036, 7.697, 23.584], [1.161, 0.696, 22.092], [6.077, 5.971, 18.038], [2.068, 7.74, 18.264], [1.161, 4.195, 22.089], [3.218, 9.402, 17.986], [2.592, 0.695, 23.632], [7.346, 4.283, 18.166], [8.998, 5.949, 23.192], [2.152, 4.402, 18.162], [3.644, 0.709, 19.741], [10.291, 4.197, 23.56], [8.531, 5.948, 17.953], [10.288, 0.7, 23.56], [5.036, 4.199, 23.585], [6.105, 7.734, 19.953], [4.994, 2.452, 21.628], [6.205, 0.448, 19.963], [4.031, 1.903, 17.617], [4.607, 9.365, 19.504], [3.68, 4.017, 19.43], [2.276, 2.444, 21.813], [7.372, 7.623, 18.286], [1.16, 7.696, 22.089], [8.997, 9.45, 23.192], [1.733, 1.114, 14.111], [7.52, 5.951, 21.812], [8.891, 7.745, 19.641], [8.883, 4.134, 19.66], [7.851, 7.7, 23.626], [6.405, 4.201, 22.11], [10.246, 9.45, 21.604], [5.285, 1.883, 14.741], [8.032, 9.777, 18.458], [3.284, 0.171, 13.439], [9.497, 3.421, 15.671], [6.989, 0.307, 16.12], [1.2, 7.136, 14.718], [6.881, 2.841, 14.738], [6.269, 3.709, 16.315], [4.592, 2.845, 16.179], [7.694, 8.203, 16.285], [9.391, 4.016, 11.161], [0.749, 3.433, 15.674], [8.824, 4.856, 15.113], [7.247, 5.391, 10.894], [6.802, 2.114, 18.377], [6.403, 3.97, 11.552], [6.919, 3.753, 13.181], [8.881, 1.086, 19.672], [0.457, 10.347, 13.198], [0.856, 0.701, 19.912], [5.011, 0.42, 13.638], [8.607, 6.392, 14.037], [0.195, 2.586, 13.195], [9.107, 3.244, 17.326], [6.437, 9.312, 16.117], [1.833, 7.857, 13.251], [1.926, 7.715, 16.077]]}, "run_times": ["melt and quench of 2 cells with the learned potential PET-MAD, 64 runs (168 atoms): 2,579 to 6,578 s each on 4 vCPUs (AMD EPYC, Intel Xeon).", "r²SCAN relaxation, 128 runs (168 atoms): 126 to 1,663 s each on 16 vCPUs (AMD EPYC, Intel Xeon).", "HSE06 single point, 4 runs (168 atoms): 616 to 1,709 s each on 16 vCPUs (AMD EPYC, Intel Xeon)."]}